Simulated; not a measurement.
{"formula": "TiSi2", "space_group": "Fddd", "property": "relaxed structure and ground state", "method": {"name": "r²SCAN", "program": "dft", "in_general": "The crystal is relaxed with density functional theory in a plane-wave PAW code, using r²SCAN, a meta-GGA functional, with spin. DFT starts from a learned potential's guess (PET-MAD or PET-OMat) where that lies near the starting structure, and from the starting structure too where the guess goes far. A few collinear magnetic orders are tried wherever a moment survives, and the relaxation keeps the starting symmetry unless such an order lowers it. All this is at 0 K, for perfectly ordered crystals, without zero-point energy, spin–orbit coupling, a Hubbard U or long-range dispersion forces."}, "structure": {"origin_choice": 2, "cell": {"a": 4.777, "b": 8.228, "c": 8.523}, "sites": [["Ti", "8a", 0.125, 0.125, 0.125], ["Si", "16f", 0.125, 0.4624, 0.125]], "relaxed_in": "r²SCAN", "starting_structure": "a measured one from the Crystallography Open Database", "before_relaxation": {"space_group": "Fddd", "origin_choice": 2, "cell": {"a": 4.8, "b": 8.268, "c": 8.552}, "sites": [["Ti", "8a", 0.125, 0.125, 0.125], ["Si", "16f", 0.125, 0.4617, 0.125]]}}, "values": {"volume_Å3_per_atom": 13.96, "density_g_per_cm3": 4.13, "formation_energy_eV_per_atom": -0.524, "cohesive_energy_eV_per_atom": 5.2, "band_gap_eV": 0.0, "magnetic_order": "none"}, "measured": ["Measured at an unlisted temperature: a = 4.800 Å, b = 8.268 Å and c = 8.552 Å (Materials Research Society Symposia Proceedings 646 N4.3.1, 2001; COD 1532210). The relaxed volume is 1.3% smaller. In the measured cell, the relaxed fractional coordinates put every atom within 0.01 Å of its measured place."], "notes_on_the_results": {"notes": ["Relaxed TiSi₂: space group Fddd, 6 atoms in the primitive cell, 13.96 Å³ per atom, 4.13 g/cm³", "Neighbours: Ti has 10 Si (4 at 2.55, 4 at 2.74 and 2 at 2.78 Å) and 4 Ti at 3.19 Å. Si has 5 Si (2 at 2.52, 1 at 2.68 and 2 at 2.79 Å) and 5 Ti (2 at 2.55, 2 at 2.74 and 1 at 2.78 Å).", "Formation energy: −0.524 eV per atom, from ω-Ti (space group P6/mmm, lower in r²SCAN than its usual form) and Si (space group Fd-3m).", "Cohesive energy: 5.20 eV per atom, from free atoms. The elements' own are Ti 4.68, Si 4.67. The calculated values leave out spin–orbit coupling.", "Magnetism: no moments. No lower state came from starting with parallel spins.", "Band gap (r²SCAN): none, so it is a metal. The density of states at the Fermi level, averaged over about 0.1 eV, is 0.35 per eV per atom."]}, "run_times": {"this_calculation": ["r²SCAN single point, 5 runs (6 atoms): from 2 s (360 k-points, light settings) to 23 s (360 k-points, spin-polarised, light settings) on 4 vCPUs, summing to 49 s.", "r²SCAN relaxation (6 atoms, 8×8×8 k-mesh, 7 steps): 18 s on 4 vCPUs (AMD EPYC).", "r²SCAN relaxation (6 atoms, 1,080 k-points, 4 steps): 6 s on 16 vCPUs (AMD EPYC).", "r²SCAN single point with band energies (6 atoms, 8×8×8 k-mesh, bands at 428 k-points): 3 s on 16 vCPUs (AMD EPYC).", "Together these used 6.9 vCPU-minutes."]}}